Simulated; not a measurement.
{"fragment": "CH2C(C)CCHCHC(C)CCHO", "formula": "C10H5O", "face": "Ru(0001)", "about": "Part of a network of reactions for the thermal atomic layer deposition of Ru on itself. The slab was cut from the crystal at rev-vdW-DF2's lattice (a = 2.711, c = 4.276 Å), and is 6.4 Å thick, with its lowest 50% of atoms held. In rev-vdW-DF2's tests of this slab with Cl, CO and an adatom, a finer k-mesh than the energies' moved an energy of adsorption by up to 0.01 eV (0.5%), a wider cell (where the site was the same) by 0.01 eV (0.6%), and more held layers by 0.07 eV (3.3%), where the percentages are of those energies' mean size.", "method": "Plane-wave PAW DFT. rev-vdW-DF2 made the structures and vibrations, from starts that learned potentials proposed, and r²SCAN+rVV10, optB88-vdW and RPBE are single points on those structures. optB88-vdW is close kin to rev-vdW-DF2, so their agreement shows little, and RPBE has no dispersion, so it binds large fragments too weakly. A star marks what is adsorbed. Each fragment is alone in its cell on a clean face, where a film that grows is crowded and rough. Energies are electronic, with no zero-point energy unless they say so. The slab is Ru100, with its lowest 50 atoms held, in a cell of 1.59 nm² by 25 Å, with a dipole correction. Its k-mesh is 2×2 shifted for structures and 3×3 shifted for energies, which are extrapolated from a Gaussian smearing of 0.2 eV. Each energy had a search for lower electronic states. rev-vdW-DF2's also tested for a magnet, and the other methods have spin only where it found one. Free molecules and solids were relaxed in rev-vdW-DF2 too, in cells and meshes of their own, and each method has one cutoff for them and the slab. Atoms count as bonded within 1.22 times the sum of their covalent radii plus 0.1 Å, and hollows of different stacking aren't told apart. Wavenumbers are with the slab held still, so by the reduced mass the stretch of a bond to one of its atoms is too low, by up to about half where that atom is much the lighter.", "search": "The learned potential PET-MAD relaxed 112 starts, which were made by docking it at random sites. It then tried 96 changes to the lowest. Another learned potential relaxed 144 more starts. DFT relaxed 4 of the proposed structures.", "known_errors": ["Against 9 binding energies of H, O and small molecules on Ru, Rh and Ir, derived from measurements, the mean absolute error was 0.33 eV (29% of the mean size) in rev-vdW-DF2, 0.49 (43%) in r²SCAN+rVV10, 0.33 (29%) in optB88-vdW and 0.29 (25%) in RPBE. In rev-vdW-DF2, all of them were too strong. RPBE's error is mostly that of NH₃ and two alkanes, which it binds too weakly or not at all. In rev-vdW-DF2, 7 differences between them of over 0.2 eV (0.61 on average) were 25% off, and 100% had the right sign. So rev-vdW-DF2 missed our pass mark (0.2 eV and 25%, with differences under 50% off and 85% right in sign). Trends between faces are barely tested. No measured case had a halogen, a precursor or a large ligand, or was on Mo or a compound.", "A random 75 early fragments were searched again, about three times as hard and from another seed. In rev-vdW-DF2 that found a state over 0.1 eV lower (3% of a mean formation energy) in 6 of them, by at most 0.8 eV. The larger ones among them had had about 50 to 65 starts on PET-MAD, where later ones have 112."], "first_starts_that_became_something_else_on_PET-MAD": {"cyclo[C(C(C)(CH2))CC(CCHO)CHCH]*": 8, "cyclo[C(C(C)(CH2))C(CHO)C(C)CHCH]*": 6, "CCH2CCCHCHC(C)CCHO*": 4, "cyclo[C(CCHO)CCC(CH2)CCHCH]*": 4, "others": 14}, "formation_energy_eV": {"reaction": "10 CH4(g) + H2O(g) → CH2C(C)CCHCHC(C)CCHO* + 18.5 H2(g)", "rev-vdW-DF2": 10.61, "r²SCAN+rVV10": 11.82, "optB88-vdW": 10.88, "RPBE": 14.59, "range": "3.98 eV, 33% of their mean size (1.21 eV without RPBE)", "signs": "agree"}, "in_rev-vdW-DF2": {"bonded": "C to 3 Ru (×2); C to 1 Ru (×5); C to 2 Ru (×2); O to 1 Ru", "bonds_to_the_slab_Å": {"C1–Ru(s)": [1.94, 2.07, 2.11], "C2–Ru(s)": [2.17], "C3–Ru(s)": [2.28], "C6–Ru(s)": [2.07, 2.27], "C7–Ru(s)": [2.37], "C9–Ru(s)": [2.31], "C11–Ru(s)": [2.2], "C12–Ru(s)": [1.94, 2.07, 2.12], "C13–Ru(s)": [2.1, 2.23], "O16–Ru(s)": [2.1]}, "own_bonds_Å": {"C1–C2": 1.44, "C2–C3": 1.41, "C2–C6": 1.5, "C6–C7": 1.42, "C7–C9": 1.45, "C9–C11": 1.43, "C11–C12": 1.44, "C11–C13": 1.5, "C13–C14": 1.41, "C14–O16": 1.28}, "bader_charge_e": -1.98, "bader_charges_e": {"C1": -0.51, "C2": -0.05, "C3": -0.13, "C6": -0.24, "C7": -0.07, "C9": -0.11, "C11": -0.03, "C12": -0.49, "C13": -0.31, "C14": 0.75, "O16": -1.07}, "work_function_eV": {"clean": 5.29, "with_it": 4.74}, "d_band_centre_of_the_bonded_atoms_when_clean_eV": -1.46, "largest_move_of_a_slab_atom_Å": 0.18, "wavenumbers_cm-1": "65 162 190 205 217 261 293 305 332 341 363 383 407 447 474 483 499 527 566 569 614 647 728 736 820 876 889 890 909 936 997 1020 1102 1205 1237 1247 1286 1311 1322 1403 1414 1419 1431 2938 2977 2996 3021 3114", "poses_and_their_eV_above_it_on_the_structures_mesh": [["C to 3 Ru (×2); C to 1 Ru (×5); C to 2 Ru (×2); O to 1 Ru", 0.0], ["C to 3 Ru (×3); C to 1 Ru (×5); C to 2 Ru; O to 1 Ru", 0.07], ["C to 3 Ru (×4); C to 1 Ru (×6); O to 2 Ru", 0.16], ["C to 3 Ru (×2); C to 1 Ru (×3); C to 2 Ru (×2); O to 1 Ru", 0.28]], "structure_Å": "C1 0.00 0.00 1.28; C2 1.23 0.12 2.03; C3 2.04 -1.00 2.30; H4 3.07 -0.82 2.64; H5 1.58 -1.93 2.64; C6 1.65 1.54 1.79; C7 0.73 2.47 2.32; H8 -0.04 2.07 3.00; C9 0.71 3.91 2.22; H10 -0.25 4.35 2.54; C11 1.70 4.91 2.00; C12 2.93 4.75 1.27; C13 1.32 6.34 1.74; C14 1.64 7.44 2.55; H15 1.99 7.31 3.58; O16 1.51 8.66 2.14; Ru(s) -1.34 -0.73 0.07; Ru(s) 1.57 -0.76 0.08; Ru(s) 0.08 1.75 0.16; Ru(s) 2.83 1.65 0.10; Ru(s) 1.37 4.05 0.01; Ru(s) 2.82 6.46 0.10; Ru(s) 4.26 3.97 0.08; Ru(s) 0.10 6.41 0.04; Ru(s) 1.45 8.76 0.05"}, "run_times": ["a search for a fragment's poses with the learned potential PET-MAD (116 atoms): 1,182 s on 16 vCPUs (AMD EPYC).", "relaxations with a learned potential, and not DFT (116 atoms): 19 s on one shared H100.", "rev-vdW-DF2 relaxation of a slab, 5 runs (100 to 116 atoms): 82 to 736 s each on 16 vCPUs (AMD EPYC).", "rev-vdW-DF2 single point on a slab, with a search for lower electronic states, 4 runs (100 to 116 atoms): 47 to 1,356 s each on 16 vCPUs (AMD EPYC).", "r²SCAN+rVV10 single point on a slab, with a search for lower electronic states, 2 runs (100 to 116 atoms): 266 to 645 s each on 16 vCPUs (AMD EPYC).", "optB88-vdW single point on a slab, with a search for lower electronic states, 2 runs (100 to 116 atoms): 78 to 139 s each on 16 vCPUs (AMD EPYC).", "RPBE single point on a slab, with a search for lower electronic states, 2 runs (100 to 116 atoms): 54 to 134 s each on 16 vCPUs (AMD EPYC).", "rev-vdW-DF2 force constants of an adsorbate by finite differences in the DFT code, 3 runs (116 atoms): 1,321 to 1,874 s each on 16 vCPUs (AMD EPYC)."]}